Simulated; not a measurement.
{"formula": "Ag2CdGeTe4", "space_group": "I-4", "property": "band gap", "method": {"name": "HSE06, without phonons or spin–orbit coupling, but for the values that name the coupling", "program": "dft", "known_error": "In our tests on 80 compounds of Cu or Ag, HSE06 missed the measured gap by 0.35 eV on average, and was usually too narrow."}, "notes": ["The change that spin–orbit coupling makes to the gap is from HSE06 made self-consistent with it.", "The remaining notes are on the crystal's structure and ground state.", "The ground state's two gaps alone don't show whether spin–orbit coupling has inverted the bands."], "structure": {"cell": {"a": 6.387, "c": 12.422}, "sites": [["Ag", "2a", 0, 0, 0], ["Ag", "2c", 0, 0.5, 0.25], ["Cd", "2b", 0, 0, 0.5], ["Ge", "2d", 0, 0.5, 0.75], ["Te", "8g", 0.2334, 0.2579, 0.8699]], "relaxed_in": "r²SCAN+rVV10", "starting_structure": "a calculated one, made by putting other elements into a structure from the Materials Project or the Crystallography Open Database and relaxing it with the learned potential PET-OMat"}, "values": {"band_gap_eV": 0.82, "gap_type": "direct", "valence_top_at": "Γ", "conduction_bottom_at": "Γ", "least_direct_gap_eV": 0.82, "band_gap_with_spin_orbit_eV": 0.57, "least_direct_gap_with_spin_orbit_eV": 0.57}, "ground_state": {"method": "r²SCAN+rVV10", "program": "dft", "energy_above_hull_meV_per_atom": 6, "band_gap_eV": 0.36, "band_gap_with_spin_orbit_eV": 0.17, "magnetic_order": "none"}, "run_times": {"this_property": ["HSE06 single point with band energies, 2 runs (8 atoms): 25 s (32 k-points, bands at 1 k-point) and 33 s (75 k-points, bands at 2 k-points) on 16 vCPUs (AMD EPYC).", "HSE06 single point, 3 runs (8 atoms): from 35 s (32 k-points) to 47 s (75 k-points) on 16 vCPUs (AMD EPYC), summing to 2.1 min.", "HSE06 single point (8 atoms, 4×4×4 k-mesh): 18 s on 16 vCPUs (AMD EPYC).", "HSE06+SOC single point (8 atoms, 4×4×4 k-mesh): 2.9 min on 16 vCPUs (AMD EPYC).", "HSE06+SOC single point with band energies (8 atoms, 4×4×4 k-mesh, bands at 3 k-points): 4.5 min on 32 vCPUs (Intel Xeon).", "Together these used 4.1 vCPU-hours."]}}